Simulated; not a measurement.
{"formula": "K4HCl3", "space_group": "Cmmm", "property": "band gap", "method": {"name": "HSE06, without phonons or spin–orbit coupling, but for the values that name the coupling", "program": "dft"}, "notes": ["Coordinates of k are in the reciprocal axes of the conventional cell."], "values": {"band_gap_eV": 5.12, "gap_type": "indirect", "valence_top_at": "zone-boundary point k = (0, 0, 0.5)", "conduction_bottom_at": "zone-boundary point k = (0.5, 0.5, 0)", "least_direct_gap_eV": 5.31, "least_direct_gap_at": "zone-boundary point k = (0, 0, 0.5)", "band_gap_with_spin_orbit_eV": 5.12}, "structure": {"cell": {"a": 8.683, "b": 12.26, "c": 4.333}, "sites": [["K", "4g", 0.2624, 0, 0], ["K", "4j", 0, 0.2572, 0.5], ["H", "2c", 0.5, 0, 0.5], ["Cl", "2d", 0, 0, 0.5], ["Cl", "4e", 0.25, 0.25, 0]], "relaxed_in": "r²SCAN+rVV10", "starting_structure": "a calculated one from the Alexandria database"}, "ground_state": {"method": "r²SCAN+rVV10", "program": "dft", "energy_above_hull_meV_per_atom": 15, "band_gap_eV": 4.46, "magnetic_order": "none"}, "notes_on_the_results": {"notes": ["Spin–orbit coupling doesn't change the gap in r²SCAN on this structure, and so is taken not to change HSE06's."], "on_the_method": {"known_error": "In our tests on ten ionic halides to which it gave 4 to 6 eV, HSE06 was 1.1 to 2.6 eV narrower than the measured band gap."}}, "run_times": {"this_property": ["HSE06 single point with band energies (8 atoms, 45 k-points, bands at 7 k-points): 5 s on 16 vCPUs (AMD EPYC).", "r²SCAN single point, 2 runs (8 atoms): 5 s (54 k-points) and 10 s (180 k-points) on 4 vCPUs (Intel Xeon).", "r²SCAN single point with band energies, 2 runs (8 atoms, 54 k-points): 7 s (bands at 42 k-points) and 11 s (bands at 73 k-points) on 4 vCPUs.", "r²SCAN+SOC single point with band energies (8 atoms, 54 k-points, with a search for the band edges over many further k-points): 5 s on 16 vCPUs (AMD EPYC).", "Together these used 4.9 vCPU-minutes.", "Of these, the runs added for a study of the band edges with spin–orbit coupling (methods run: r²SCAN, r²SCAN+SOC) used 3.5 vCPU-minutes.", "A calculation may also rest on runs that weren't added for it."]}}